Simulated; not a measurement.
{"formula": "MnGe6Se8", "space_group": "R-3", "property": "refractive index and optical absorption", "method": {"name": "r²SCAN+rVV10 by independent particles, moved to HSE06's gap, without excitons, local fields, phonons or spin–orbit coupling", "program": "dft", "known_error": "We have no test on magnets, and in our tests on 54 other crystals with direct gaps over 1.2 eV, it missed the refractive index measured below the gap by 3% on average."}, "notes": ["In a magnet one shift for all transitions is crude, and those within an ion's own shell, which colour many such crystals, are missing. Local fields would lower the index and the absorption most for light polarised perpendicular to its layers. In our tests on four layered semiconductors, that index less the one within the layers was 0.2 to 0.6 too high, so a large birefringence may be half the real one, and a small one many times too small or of the wrong sign.", "HSE06 can hold up moments and open a false gap in a compound that is really a metal, as many with one d electron or a mixed valence are.", "The onsets share the error of HSE06's gap. In our tests on 44 magnetic insulators of 3d metals, HSE06 missed the measured gap, mostly an edge of absorption, by 0.7 eV on average, and was usually too wide.", "Coordinates of k are in the reciprocal axes of the conventional cell.", "The remaining notes are on the crystal's structure and ground state.", "r²SCAN+rVV10 can choose the wrong magnetic order, or give one to a crystal that really has none."], "caution": "The crystal's structure or ground state is in some doubt; see the notes after the results.", "values": {"refractive_index_at_long_wavelengths": 4.88, "electronic_permittivity": 23.8, "refractive_index_at_589_nm": 4.29, "refractive_index_at_589_nm_by_polarisation": {"across c": 4.71, "along c": 3.29}, "birefringence_at_long_wavelengths": 0.255, "birefringence_at_589_nm": 1.416, "abbe_number": null, "onset_of_direct_absorption_at_1_per_μm_eV": 0.26, "onset_above_band_gap_eV": 0.16, "onset_of_direct_absorption_at_10_per_μm_eV": 0.67, "direct_absorption_at_589_nm_per_μm": 27, "efficiency_of_an_ideal_solar_cell_0.5_μm_thick_by_direct_absorption_percent": 0.2}, "structure": {"cell": {"a": 9.077, "c": 15.545}, "sites": [["Mn", "3a", 0, 0, 0], ["Ge", "18f", 0.0018, 0.2446, 0.366], ["Se", "6c", 0, 0, 0.2862], ["Se", "18f", 0.03, 0.7823, 0.0904]], "relaxed_in": "r²SCAN+rVV10", "starting_structure": "a calculated one from the Alexandria database"}, "ground_state": {"method": "r²SCAN+rVV10", "program": "dft", "energy_above_hull_meV_per_atom": 110, "magnetic_order": "ferromagnetic"}, "notes_on_the_results": {"notes": ["Every transition is moved down by 0.06 eV, which makes the least direct gap 0.10 eV, as in HSE06. That is also its band gap.", "The transition across r²SCAN+rVV10's least direct gap, at the zone-boundary point k = (0, 0, 1.5), is weak: its Kane energy 2|p|²/m is 0.23 eV, as a mean over polarisations (0.35 across c and 0.00 along c). That is summed over the 2 transitions within about 0.03 eV of the lowest. The first transition at that point whose mean Kane energy is 1 eV or more lies 0.77 eV higher.", "Some polarisation reaches 1 per μm at 0.19 eV, and at 0.35 eV all of them do, a spread of 0.16 eV. By axis, it is first reached at 0.19 eV across c and 0.35 eV along c.", "Up to 7 eV, the mean ε₂, smoothed by 0.1 eV, has peaks of 12 at 0.6 eV, 14 at 2.3 eV and 13 at 3.8 eV.", "Light of 589 nm lies above the direct gap, so the index there is the real part of a complex one, which we haven't tested and which can change fast with the wavelength. The mean index doesn't rise from 656 nm to 486, where it is 3.94 and 3.62, so it has no Abbe number.", "Sunlight (AM1.5G) offers 69.0 mA/cm² above the band gap of 0.10 eV, of which a film 500 nm thick on a mirror, with no reflection at its front, absorbs 68.7. With only the radiative loss of a perfect absorber with that gap, a film's efficiency would be 0.2%.", "The remaining notes are on the crystal's structure and ground state.", "Calculated moments can open a gap as narrow as this crystal's in one that is really a metal, as r²SCAN's do in TaSe₂, though a real gap may also be wider."]}, "run_times": {"this_property": ["HSE06 single point with band energies, 4 runs (15 atoms, 3×3×3 k-mesh, spin-polarised): from 65 s (bands at 5 k-points) to 83 s (bands at 3 k-points) on 16 vCPUs (AMD EPYC), summing to 4.9 min.", "PBEsol+U single point, 6 runs (15 atoms, 9 k-points, spin-polarised): 5 to 16 s each on 4 vCPUs (AMD EPYC), summing to 65 s.", "PBEsol+U search for the lowest filling of the orbitals (15 atoms, 9 k-points, spin-polarised, light settings): 12 s on 4 vCPUs (AMD EPYC).", "r²SCAN+rVV10 single point with independent-particle optics (15 atoms, 128 k-points, 188 bands, k·p interpolation between the k-points, spin-polarised): 49 s on 16 vCPUs (AMD EPYC).", "r²SCAN+rVV10 single point with independent-particle optics (15 atoms, 128 k-points, 1 k-point for the optics, 25 empty bands, spin-polarised): 52 s on 16 vCPUs (AMD EPYC).", "Together these used 1.8 vCPU-hours."]}}